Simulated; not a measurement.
{"formula": "Ba3PbZr2O9", "space_group": "P-3m1", "property": "relaxed structure and formation energy", "method": {"name": "r²SCAN", "program": "our DFT code", "known_error": "On oxides and halides in our tests, it missed measured formation enthalpies by 0.07 eV per atom and volumes by 1% on average. Its competing phases and elements may have used any of our builds. Put on one zero, their energies agreed within 0.13 meV per atom in nine of ten, but about one magnetic run in fifty ended in another state."}, "notes": ["A learned potential took the relaxation's first steps, and DFT finished it. No distortion of lower symmetry was looked for, except any that an order of spins or orbitals brings, so the crystal may be unstable against one.", "The values with spin–orbit coupling rest on a further run, with no atom moved. All the others leave it out. In our tests on six compounds, our DFT code and VASP differed by 0.01 eV per atom on average in the coupling's effect on the formation energy.", "The hull is built from a list of measured and predicted phases of these elements, in the same method. Most of those were relaxed by a learned potential and then loosely by DFT, which in a few left the potential's cell as it was.", "In our tests the cohesive energies of 22 transition metals missed by 0.4 eV per atom on average, and a compound carries its elements' errors in proportion.", "Without spin–orbit coupling, which lowers free atoms of Tl, Pb, Bi and Po, the cohesive energy is too high.", "A label such as Ba1 counts that element's sites, in the structure's order.", "The formation energy is relative to bcc Ba, fcc Pb, ω-Zr (lower in r²SCAN than its usual form) and O₂ molecules.", "Our list of phases has no other structure of this formula, so none was compared.", "The gap in r²SCAN is typically 20 to 30% too narrow, by our tests."], "structure": {"cell": {"a": 5.98, "c": 7.326}, "sites": [["Ba", "1a", 0, 0, 0], ["Ba", "2d", "1/3", "2/3", 0.3355], ["Pb", "1b", 0, 0, 0.5], ["Zr", "2d", "1/3", "2/3", 0.8367], ["O", "3e", 0.5, 0, 0], ["O", "6i", 0.1695, 0.8305, 0.6709]], "relaxed_in": "r²SCAN", "before_relaxation": {"source": "a calculated one from the Alexandria database", "space_group": "P-3m1", "cell": {"a": 6.056, "c": 7.42}, "sites": [["Ba", "1a", 0, 0, 0], ["Ba", "2d", "1/3", "2/3", 0.3356], ["Pb", "1b", 0, 0, 0.5], ["Zr", "2d", "1/3", "2/3", 0.837], ["O", "3e", 0.5, 0, 0], ["O", "6i", 0.1697, 0.8303, 0.6711]]}}, "values": {"formation_energy_eV_per_atom": -3.041, "energy_above_hull_meV_per_atom": 0, "cohesive_energy_eV_per_atom": 6.1, "band_gap_eV": 3.35, "gap_is_direct": false, "least_direct_gap_eV": 3.6, "density_g_per_cm3": 6.92, "volume_Å3_per_atom": 15.13, "magnetic_order": "none", "formation_energy_with_spin_orbit_eV_per_atom": -3.025, "band_gap_with_spin_orbit_eV": 3.37, "least_direct_gap_with_spin_orbit_eV": 3.63, "dimensions_of_bonding": 3, "is_polar": false, "nearest_neighbours_Å": {"Zr–O": 2.09, "Pb–O": 2.16, "Ba–O": 2.98}, "neighbours": {"Ba1": "12 O (6 at 2.98 and 6 at 2.99 Å) [BaO₁₂ cuboctahedron]", "Ba2": "12 O (9 at 2.99 and 3 at 3.00 Å) [BaO₁₂ cuboctahedron]", "Pb": "6 O at 2.16 Å [PbO₆ octahedron]", "Zr": "6 O (3 at 2.09 and 3 at 2.10 Å) [ZrO₆ octahedron]", "O1": "2 Zr at 2.10 Å (180° apart) and 4 Ba (2 at 2.99 and 2 at 3.00 Å)", "O2": "1 Zr at 2.09 Å, 1 Pb at 2.16 Å (Zr–O–Pb 180°) and 4 Ba (1 at 2.98 and 3 at 2.99 Å)"}, "shortest_distances_of_other_pairs_Å": {"Ba–Zr": 3.65, "Ba–Pb": 3.66}, "lowest_mixture_of_other_formulas": [{"formula": "Ba2PbZrO6", "space_group": "Fm-3m", "share_of_atoms": 0.667, "formation_energy_eV_per_atom": -2.763, "structure_is_from": "Alexandria"}, {"formula": "BaZrO3", "space_group": "Pm-3m", "share_of_atoms": 0.333, "formation_energy_eV_per_atom": -3.596, "structure_is_from": "the Materials Project"}], "energy_above_that_mixture_meV_per_atom": -1}, "notes_on_the_results": {"notes": ["Through its 12 O, Ba1 shares faces with 6 Ba, 2 Pb and 6 Zr, and corners with 12 Ba. Through its 12 O, Ba2 shares faces with 6 Ba, 3 Pb and 5 Zr, and corners with 12 Ba. Through its 6 O, Pb shares faces with 8 Ba, and corners with 6 Zr. Through its 6 O, Zr shares faces with 8 Ba, and corners with 3 Pb and 3 Zr (Zr–O–Zr 180°).", "The relaxed crystal is itself among the listed phases, one from Alexandria.", "No moments survive from a start with parallel spins.", "The band gap is indirect, from A to K. The least direct gap lies at a point near k = (0.38, 0.25, 0). Here k is in the reciprocal axes of the conventional cell."]}, "run_times": {"relaxation_and_ground_state": ["The learned potential PET-MAD, first guess at the structure, which DFT may not use (15 atoms): 13 s on 4 vCPUs (AMD EPYC).", "Our DFT code, r²SCAN single point, 3 runs (15 atoms): from 7 s (36 k-points) to 11 s (240 k-points) on 4 vCPUs (Intel Xeon), summing to 26 s.", "Our DFT code, r²SCAN relaxation (15 atoms, 48 k-points, 6 steps): 14 s on 4 vCPUs (Intel Xeon).", "Our DFT code, r²SCAN single point with band energies, 3 runs (15 atoms, 4×4×4 k-mesh): from 10 s (bands at 18 k-points) to 17 s (bands at 40 k-points) on 4 vCPUs (Intel Xeon), summing to 37 s.", "Our DFT code, r²SCAN+SOC single point with band energies (15 atoms, 36 k-points, bands at 10 k-points): 10 s on 16 vCPUs (Intel Xeon).", "Together these used 8.7 vCPU-minutes."]}}